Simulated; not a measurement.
{"step": "O3* → O2* + O*", "covered_by": "cymene*, 1 in the cell, or 0.6 a nm²", "abbreviations": {"cymene": "p-cymene, C10H14"}, "face": "Ru(10-15)", "about": "Part of a network of reactions for the thermal atomic layer deposition of Ru on itself. The slab was cut from the crystal at rev-vdW-DF2's lattice (a = 2.711, c = 4.276 Å), and is 7.2 Å thick, with its lowest 50% of atoms held. It has narrow (0001) terraces, between steps of both close-packed sorts. In rev-vdW-DF2's tests of this slab with Cl, CO and an adatom, a finer k-mesh than the energies' moved an energy of adsorption by up to 0.01 eV (0.6%), a wider cell (where the site was the same) by 0.01 eV (0.6%), and more held layers by 0.13 eV (7.0%), where the percentages are of those energies' mean size.", "method": "Plane-wave PAW DFT in our DFT code. rev-vdW-DF2 made the structures and vibrations, from starts that learned potentials proposed, and r²SCAN+rVV10, optB88-vdW and RPBE are single points on those structures. optB88-vdW is close kin to rev-vdW-DF2, so their agreement shows little. RPBE has no dispersion, so it binds large fragments too weakly, to the slab and to each other. A star marks what is adsorbed. Energies are electronic, with no zero-point energy unless they say so. PET-MAD ran with D3 dispersion. The slab is Ru100, with its lowest 50 atoms held, in a cell of 1.69 nm² by 25 Å, with a dipole correction. Its k-mesh is 2×2 shifted for structures and 2×2 shifted for energies, which are extrapolated from a Gaussian smearing of 0.2 eV. Each energy had a search for lower electronic states. rev-vdW-DF2's also tested for a magnet, and the other methods have spin only where it found one. In a bond or a structure the slab's atoms are marked (s) and the layer's (l), and z is from the slab's highest atom under the layer alone. Atoms count as bonded within 1.22 times the sum of their covalent radii plus 0.1 Å, and hollows of different stacking aren't told apart. Wavenumbers are with the slab held still, so by the reduced mass the stretch of a bond to one of its atoms is too low, by up to about half where that atom is much the lighter. The layer is held still too, so the stretch of a heavy atom's bond to one of its light atoms can be several times too low. The layer's copies are spectators, and whatever the equation names is added to them. Every structure has that same count, which stay whole on the slab but are arranged anew, and its energy is taken against the layer alone, as its own search arranged it, which needn't be the lowest way. What is added can squeeze the spectators into the rest of a small cell, which can cost more than on a wide face at this coverage. Only a metal atom that is added, bare or in a complex, may bond to spectators, and not if one of its ligands is their like. Any other bond to one counts as another species, and so as another step. Whether such a layer would form, or last at a process's temperature, isn't tested here. Each reactant and product is at its lowest found, in a cell of its own with the whole layer. But O3* was sought by landing the free molecule, so a lower form may lie behind a barrier. A path may pass through such a form, and the values still count from the given one.", "the_layer_alone_in_rev-vdW-DF2": {"copies_by_their_bonds": {"C to 1 Ru (×5); H to 1 Ru": 1}}, "search": "The learned potential PET-MAD began 18 scans and 40 guesses with the bonds half made, tried tops in 64 further arrangements of the spectators, and refined the lowest. DFT tried 4 of its lowest paths, and a lower one may exist. Moves between sites, of the spectators too, are taken to be faster than the step.", "known_errors": ["Against 15 barriers of small molecules on Ru, Rh, Ir and NiAl, derived from measurements (three are those of functionals that match molecular beams, one of them RPBE), the mean absolute error was 0.41 eV (46% of the mean size) in rev-vdW-DF2, 0.50 (55%) in r²SCAN+rVV10, 0.35 (39%) in optB88-vdW and 0.16 (18%) in RPBE. On average rev-vdW-DF2 put the 7 from the gas 0.56 eV (77%) too low, the 5 splittings on the surface 0.29 eV (31%) too low and the 3 recombinations 0.28 eV (22%) too high. In rev-vdW-DF2, 29 differences between them of over 0.2 eV (0.87 on average) were 58% off, and 86% had the right sign. So rev-vdW-DF2 missed our pass mark (0.2 eV and 25%, with differences under 50% off and 85% right in sign). RPBE met it. Trends between faces are barely tested. No measured case had a halogen, a precursor or a large ligand, or was on Mo or a silicide.", "That check is of clean faces. Among spectators only two values were checked, water's binding among O on Ru and CO's barrier to burning among O on Rh (with 0.44 of a layer, against the measured 0.5), and the mean absolute error was 0.18 eV (20% of the mean size) in rev-vdW-DF2, 0.33 (37%) in r²SCAN+rVV10, 0.18 (21%) in optB88-vdW and 0.27 (30%) in RPBE. These are too few for a pass.", "A lower arrangement may exist. A fragment that is no step's reactant has seldom had such a start.", "Of 161 random states and tops on covered faces, a search twice as long from another seed found one lower by over 0.1 eV for 29 (18%), by 1.12 eV at most, and only a higher one for 25. It found one for 1 of the 2 that had none.", "In 14 random cases with no spin in the narrower cells, VASP's r²SCAN+rVV10 gave the saddles' heights over their two ends within 0.008 eV of this program's on average (1.0% of their mean size), and 0.04 eV at worst."], "outcome": "On the lowest proposed path DFT found no saddle, and its start relaxed straight to the products. The top is no stationary point: DFT relaxed it with its reacting coordinates held where PET-MAD's path was highest, and with springs on any other bond within the adsorbate that was about to part.", "top_above_the_free_molecule_eV": {"covered": {"rev-vdW-DF2": -3.88, "r²SCAN+rVV10": -4.25, "optB88-vdW": -4.07, "RPBE": -2.78, "range": "1.47 eV, 39% of their mean size (0.37 eV without RPBE)", "signs": "agree"}}, "top_above_the_products_eV": {"covered": {"rev-vdW-DF2": 3.64, "r²SCAN+rVV10": 3.82, "optB88-vdW": 3.59, "RPBE": 3.87, "range": "0.28 eV, 8% of their mean size (0.23 eV without RPBE)"}}, "rates": {"about": "By transition-state theory, at kT/h over the highest in free energy of the top and the two sides, with no tunnelling, diffusion or count of equivalent paths. Where two fragments meet, a constant is per site, and is to be multiplied by both coverages. The adsorbate's atoms vibrate harmonically on a rigid slab, with imaginary modes and those under 50 cm⁻¹ raised to that, which understates the entropy of what is loosely bound. They leave out the layer's own vibrations and the entropy of its arrangements. The reactants apart have no energy here, so no rise to them is counted.", "°C": [200, 300, 400], "backward": {"rev-vdW-DF2_zero_point_change_to_the_top_eV": -0.02, "rev-vdW-DF2_prefactor_over_the_top_at_300_°C_per_s": "8.0e+12", "log10_rate_constant_per_s": {"rev-vdW-DF2": [-25.7, -18.9, -14.2], "r²SCAN+rVV10": [-27.6, -20.5, -15.5], "optB88-vdW": [-25.2, -18.5, -13.8], "RPBE": [-28.1, -20.9, -15.9], "range": [2.9, 2.4, 2.1], "range_without_RPBE": [2.4, 2.0, 1.7]}}}, "in_rev-vdW-DF2": {"apart": {"O*": "O to 2 Ru", "O2*": "O to 1 Ru (×2)"}, "along_the_path": {"top": {"eV_against_the_top_on_the_structures_mesh": 0.0, "parting_O2–O3_Å": 1.38, "bonded": "O to 2 Ru; O to 1 Ru"}, "after": {"eV_against_the_top_on_the_structures_mesh": -1.76, "parting_O2–O3_Å": 4.76, "bonded": "O to 3 Ru; O to 2 Ru"}}, "at_the_top": {"bonds_to_the_slab_Å": {"O1–Ru(s)": [2.06, 2.14], "O3–Ru(s)": [1.95]}, "own_bonds_Å": {"O1–O2": 1.56, "O2–O3": 1.38}, "bader_charge_e": -1.05, "bader_charges_e": {"O1": -0.56, "O2": -0.06, "O3": -0.43}, "work_function_eV": {"the_layer_alone": 4.07, "with_it": 4.43}, "wavenumbers_cm-1": "334i 104 145 178 280 368 418 553 798", "to_the_nearest_spectators_Å": ["O2–H(l) 2.38"], "structure_Å": "O1 0.00 0.00 1.22; O2 -0.78 0.72 2.36; O3 -2.04 1.10 1.92; Ru(s) 0.11 0.92 -0.71; Ru(s) -1.07 -1.27 -0.01; Ru(s) -2.47 1.15 0.03; H(l) 0.34 2.76 1.86"}}, "notes": ["O3* has no energy on this layer, as no state was found in which both stay whole, with no bond between them that would count as another species.", "On the clean face's lowest proposed path DFT found no saddle, as it only falls towards the products, so there is no top to compare.", "Some of the clean face's values are from a cell of another width."], "doubts": ["Some of these results are doubtful; see the notes after them."], "notes_on_the_results": {"doubts": ["In rev-vdW-DF2 1 of 4 starts of O2* didn't stay as they were. The lowest of those became 2 O*, 2.56 eV below the given state, which may be short-lived.", "On PET-MAD 12 of 56 starts of O2* broke up, so it may split where it reaches the slab, as most of those starts put it in a ready hole in the layer. Its state is only the lowest that stayed whole."]}, "run_times": ["a search for a fragment's layers with the learned potential PET-MAD (220 atoms): 4,286 s on 16 vCPUs (AMD EPYC).", "anneals by molecular dynamics, and relaxations with a learned potential, and not DFT (124 atoms): 98 s on one shared H100.", "relaxations with a learned potential, and not DFT (124 atoms): 2 s on one shared H100.", "rev-vdW-DF2 relaxation of a slab in our DFT code, 6 runs (124 atoms): 366 to 767 s each on 16 vCPUs (AMD EPYC, Intel Xeon).", "rev-vdW-DF2 single point on a slab in our DFT code, with a search for lower electronic states, 3 runs (124 to 127 atoms): 75 to 2,138 s each on 16 vCPUs (AMD EPYC, Intel Xeon).", "a search for a fragment's poses with the learned potential PET-MAD (103 atoms): 1,063 s on 16 vCPUs (AMD EPYC).", "a search for a step's saddles with the learned potential PET-MAD, 2 runs (103 to 127 atoms): 2,636 to 3,191 s each on 16 vCPUs (AMD EPYC, Intel Xeon).", "a search for a fragment's poses among spectators with the learned potential PET-MAD (127 atoms): 1,437 s on 16 vCPUs (Intel Xeon).", "rev-vdW-DF2 search for a saddle and its ends in our DFT code, with the learned potential PET-MAD choosing the steps (127 atoms): 10,728 s on 16 vCPUs (Intel Xeon).", "r²SCAN+rVV10 single point on a slab in our DFT code, with a search for lower electronic states, 2 runs (124 to 127 atoms): 335 to 368 s each on 16 vCPUs (AMD EPYC).", "optB88-vdW single point on a slab in our DFT code, with a search for lower electronic states, 2 runs (124 to 127 atoms): 65 to 116 s each on 16 vCPUs (AMD EPYC, Intel Xeon).", "RPBE single point on a slab in our DFT code, with a search for lower electronic states, 2 runs (124 to 127 atoms): 73 to 129 s each on 16 vCPUs (Intel Xeon).", "rev-vdW-DF2 force constants of an adsorbate by finite differences in our DFT code (127 atoms): 1,176 s on 16 vCPUs (Intel Xeon)."]}